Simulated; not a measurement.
{"material": "amorphous SiO₂/largely crystalline HfO₂ with an oxide layer of 75% La and 25% B", "family": "dipole layers between amorphous silica and largely crystalline hafnia", "design": {"dopant": "B", "codopant": "La", "share": 75}, "added_cations_1e14_per_cm2": {"B": 1.81, "La": 5.44}, "method": "Learned potentials made this structure. NEP89 quenched the two films, and PET-MAD relaxed them, and then, with every mass set to 25 u, melted the middle of the stack at 5000 K, held it at 3200 K for 4.5 ps, cooled it to 1400 K in 9 ps and then to 100 K, and relaxed it. r²SCAN at 500 eV (PAW, Γ point, dipole correction) then relaxed it for up to 12 steps, towards 0.12 eV/Å. Atoms tagged 0 stayed where the potentials put them, and those tagged 2 moved as one body. The undoped stacks' and crystalline oxides' values were calculated beforehand in the DFT code, with the same PAW files. A threshold shift is the vacuum step of a blank, which is the same stack with a layer of HfO₂, less this stack's.", "check_against_measurements": "This method missed its check: for six elements, differences between mean shifts were 0.32 V off, where 0.25 was allowed and predicting no change gives 0.44. That supports a large change's direction, and not its size. The other quantities are unchecked.", "limits": "There is no silicon channel, gate metal or fixed charge, and the layer was put at the interface by hand. The potentials have no explicit long-range electrostatics. PET-MAD's energies favour large dipoles more than r²SCAN's do, so it probably exaggerates differences between layers. The slab's free faces can set its gap. The melt's height is fixed by an assumed volume for each oxide, which the added thickness mostly repeats.", "note": "This is one small glass. Its step scatters from glass to glass by 0.6 to 1.2 V, depending on the layer, so only the mean of many is a prediction. A state's shares are as the DFT code divides it among the atoms, and another division would give other shares.", "zero_of_the_shifts": "The blank only adds HfO₂ to HfO₂, which should shift nothing, yet its vacuum step lies 0.26 ± 0.05 V from that of the stack with no layer, for an unknown cause. So the zero of these shifts is unsure by about that much, and those from the blank were mostly more negative than the measured ones.", "threshold_shift_of_all_cells_V": {"mean": -0.609, "standard_error": 0.068, "cells": 127, "mean_from_the_stack_with_no_layer": -0.345}, "r2SCAN": {"vacuum_step_hafnia_less_silica_eV": -1.223, "slab_gap_eV": 4.008, "highest_filled_state_shares": {"O": 0.95, "Si": 0.01, "Hf": 0.02, "La": 0.02, "B": 0.0}, "lowest_empty_state_shares": {"O": 0.4, "Si": 0.0, "Hf": 0.59, "La": 0.01, "B": 0.0}, "threshold_shift_V": -0.205, "largest_force_left_eV_per_angstrom": 0.11, "dopants": {"B": {"effective_coordination_number": 2.89, "oxygen_bond_angstrom": 1.37, "share_of_its_oxygens_on_Si": 0.5, "share_of_its_oxygens_on_Hf": 0.33}, "La": {"effective_coordination_number": 5.58, "oxygen_bond_angstrom": 2.436, "share_of_its_oxygens_on_Si": 0.36, "share_of_its_oxygens_on_Hf": 0.64}}, "Si_O_Si_bridges": 43, "oxygens_on_one_Si": 10, "O_O_bonds": 0}, "structure_from_the_learned_potentials": {"cell_angstrom": [10.5, 10.5, 29.0], "elements": "O Si Si Si O O O Si O O O Si Si O Si O Si Si Si O Si O O Si O O O Si Si O O O O O Si O O Si O O Si O O O O Si O O Si O O O O Si O Si O O O Si Si O O Si O O O O O O O O O O O O O O O Hf O O O Hf O O O Hf O O Hf O Hf O O O O Hf O O O Hf O O Hf O O Hf Hf Hf O O O Hf O Hf O O O O O Hf Hf Hf Hf O O O Hf Hf O O Hf O O O Hf Hf Hf O Hf O O O La O O O B O O O O La O La O O La O O La La B", "tags": "00111100000110111001000110100110001110100111110011010100111110001101111012212111111212121221211121122221122121122121221212122111122212221121222111111111111111111111", "positions_angstrom": [[3.377, 3.662, 5.771], [4.443, 4.417, 6.755], [7.348, 6.816, 8.818], [4.95, 1.653, 11.369], [8.09, 7.93, 13.272], [3.124, 6.777, 11.969], [4.053, 10.207, 8.22], [3.452, 9.07, 7.217], [10.32, 10.194, 5.585], [0.429, 7.787, 6.868], [9.6, 4.135, 7.083], [3.6, 8.27, 11.66], [4.895, 9.767, 9.566], [0.727, 4.237, 5.128], [8.046, 3.043, 12.211], [4.52, 0.28, 10.749], [0.873, 9.21, 10.717], [1.226, 7.245, 8.217], [0.24, 4.218, 8.201], [1.106, 3.555, 15.501], [5.361, 7.169, 6.7], [0.87, 9.965, 8.04], [9.397, 2.346, 5.094], [8.853, 9.147, 12.524], [0.612, 0.317, 10.211], [4.699, 8.564, 6.313], [8.986, 2.098, 11.242], [9.644, 3.925, 5.496], [10.428, 0.563, 8.715], [2.324, 9.273, 11.402], [8.91, 0.11, 9.028], [4.219, 6.012, 6.632], [7.773, 5.666, 7.727], [6.551, 6.678, 5.708], [2.602, 3.226, 12.157], [5.112, 2.706, 10.185], [10.4, 3.707, 9.712], [0.819, 9.331, 6.54], [2.764, 4.077, 13.556], [2.749, 7.837, 8.055], [1.814, 3.294, 5.974], [8.307, 8.113, 8.928], [2.83, 1.815, 15.07], [3.711, 2.049, 12.355], [6.948, 4.008, 11.587], [2.747, 3.4, 15.13], [6.019, 4.172, 6.363], [0.948, 5.666, 8.313], [7.91, 9.539, 9.631], [6.431, 9.95, 9.159], [9.992, 1.498, 7.462], [10.322, 8.847, 11.9], [1.41, 1.772, 5.564], [4.258, 4.032, 9.86], [2.364, 9.515, 6.089], [7.235, 5.285, 6.218], [6.026, 6.024, 12.812], [2.886, 3.961, 10.744], [0.746, 7.974, 9.628], [10.208, 3.206, 11.248], [6.32, 5.493, 11.333], [4.112, 3.984, 8.28], [5.928, 7.349, 8.228], [10.37, 1.303, 5.88], [7.348, 6.273, 10.344], [1.06, 2.732, 12.012], [1.483, 3.366, 7.572], [7.926, 9.549, 11.243], [4.541, 8.37, 10.311], [9.373, 4.13, 12.366], [5.031, 5.326, 10.372], [8.346, 4.826, 5.101], [3.593, 1.499, 18.152], [3.392, 5.401, 22.088], [10.39, 0.15, 22.085], [0.862, 10.034, 16.114], [6.89, 7.928, 21.898], [5.176, 3.9, 19.095], [6.371, 1.581, 12.156], [5.244, 0.264, 18.22], [8.389, 4.05, 19.419], [1.611, 1.62, 20.204], [5.118, 6.989, 20.305], [10.392, 3.927, 23.474], [4.089, 9.394, 19.051], [8.64, 2.633, 23.845], [8.656, 7.018, 20.299], [1.641, 1.263, 22.368], [10.284, 1.591, 18.091], [5.14, 7.885, 23.854], [3.392, 3.925, 23.471], [8.493, 0.284, 16.429], [5.143, 1.262, 22.368], [1.666, 9.071, 20.224], [1.57, 6.48, 20.19], [6.13, 0.648, 14.345], [3.39, 2.674, 21.885], [10.485, 2.868, 19.624], [5.197, 1.476, 20.272], [1.645, 5.073, 23.905], [3.391, 0.147, 22.082], [8.641, 6.519, 22.385], [1.64, 2.633, 23.839], [7.756, 2.429, 13.731], [8.668, 5.22, 17.796], [8.641, 10.33, 23.902], [10.392, 5.403, 22.092], [6.878, 7.762, 19.753], [10.39, 9.182, 23.481], [0.648, 7.984, 16.172], [9.196, 7.637, 15.69], [5.141, 2.632, 23.84], [10.384, 2.678, 21.887], [5.347, 5.415, 17.189], [5.142, 5.072, 23.904], [0.029, 7.911, 19.773], [10.382, 7.929, 21.899], [8.638, 7.886, 23.86], [8.675, 1.565, 20.199], [6.89, 2.676, 21.886], [3.601, 6.205, 18.198], [8.64, 1.266, 22.371], [6.792, 2.865, 19.768], [5.143, 6.514, 22.382], [6.892, 3.925, 23.473], [6.901, 6.462, 18.251], [0.001, 4.247, 18.142], [2.035, 3.985, 19.366], [8.567, 0.436, 18.422], [3.391, 9.181, 23.477], [6.893, 5.401, 22.09], [1.642, 10.328, 23.899], [1.569, 5.646, 18.257], [5.14, 10.328, 23.9], [1.638, 7.886, 23.852], [8.643, 5.074, 23.906], [3.268, 7.767, 19.709], [3.529, 2.743, 19.718], [6.891, 9.18, 23.48], [6.957, 9.562, 18.87], [1.641, 6.515, 22.382], [6.892, 0.148, 22.085], [3.389, 7.926, 21.897], [7.106, 4.557, 16.646], [1.695, 10.482, 18.421], [4.329, 8.774, 13.053], [6.84, 1.639, 18.196], [8.973, 10.295, 13.689], [6.714, 1.469, 13.516], [5.694, 6.645, 15.647], [3.805, 4.335, 15.94], [2.243, 8.04, 14.967], [9.817, 9.47, 18.831], [3.556, 10.145, 14.735], [5.122, 9.923, 16.458], [10.122, 1.222, 15.207], [1.219, 5.808, 16.147], [1.689, 7.948, 17.976], [7.853, 5.934, 14.445], [9.566, 4.757, 15.793], [10.123, 6.682, 18.13], [7.271, 9.24, 15.282], [3.793, 6.454, 14.065], [0.42, 4.723, 15.819]]}, "structure_after_r2SCAN": {"cell_angstrom": [10.5, 10.5, 29.0], "elements": "O Si Si Si O O O Si O O O Si Si O Si O Si Si Si O Si O O Si O O O Si Si O O O O O Si O O Si O O Si O O O O Si O O Si O O O O Si O Si O O O Si Si O O Si O O O O O O O O O O O O O O O Hf O O O Hf O O O Hf O O Hf O Hf O O O O Hf O O O Hf O O Hf O O Hf Hf Hf O O O Hf O Hf O O O O O Hf Hf Hf Hf O O O Hf Hf O O Hf O O O Hf Hf Hf O Hf O O O La O O O B O O O O La O La O O La O O La La B", "tags": "00111100000110111001000110100110001110100111110011010100111110001101111012212111111212121221211121122221122121122121221212122111122212221121222111111111111111111111", "positions_angstrom": [[3.377, 3.662, 5.771], [4.443, 4.417, 6.755], [7.355, 6.827, 8.799], [5.009, 1.687, 11.337], [8.09, 8.004, 13.226], [3.038, 6.824, 11.904], [4.053, 10.207, 8.22], [3.452, 9.07, 7.217], [10.32, 10.194, 5.585], [0.429, 7.787, 6.868], [9.6, 4.135, 7.083], [3.579, 8.289, 11.597], [4.931, 9.765, 9.536], [0.727, 4.237, 5.128], [8.022, 3.079, 12.168], [4.666, 0.284, 10.744], [0.873, 9.241, 10.687], [1.226, 7.245, 8.217], [0.24, 4.218, 8.201], [1.13, 3.719, 15.407], [5.361, 7.169, 6.7], [0.87, 9.965, 8.04], [9.397, 2.346, 5.094], [8.834, 9.217, 12.463], [0.609, 0.359, 10.202], [4.699, 8.564, 6.313], [8.962, 2.126, 11.2], [9.644, 3.925, 5.496], [10.428, 0.563, 8.715], [2.34, 9.339, 11.332], [8.914, 0.106, 9.003], [4.219, 6.012, 6.632], [7.773, 5.666, 7.727], [6.551, 6.678, 5.708], [2.613, 3.209, 12.12], [5.162, 2.751, 10.169], [10.416, 3.699, 9.709], [0.819, 9.331, 6.54], [2.805, 4.111, 13.471], [2.749, 7.837, 8.055], [1.814, 3.294, 5.974], [8.336, 8.107, 8.871], [2.787, 1.912, 15.018], [3.739, 2.033, 12.31], [6.952, 4.142, 11.662], [2.76, 3.5, 15.065], [6.019, 4.172, 6.363], [0.948, 5.666, 8.313], [7.914, 9.526, 9.569], [6.446, 9.917, 9.056], [9.992, 1.498, 7.462], [10.315, 8.899, 11.865], [1.41, 1.772, 5.564], [4.262, 4.048, 9.849], [2.364, 9.515, 6.089], [7.235, 5.285, 6.218], [5.915, 6.151, 12.753], [2.88, 3.925, 10.7], [0.741, 7.984, 9.622], [10.214, 3.201, 11.24], [6.269, 5.583, 11.312], [4.112, 3.984, 8.28], [5.928, 7.349, 8.228], [10.37, 1.303, 5.88], [7.33, 6.328, 10.336], [1.066, 2.7, 12.007], [1.483, 3.366, 7.572], [7.894, 9.556, 11.176], [4.534, 8.377, 10.26], [9.39, 4.136, 12.337], [5.006, 5.361, 10.338], [8.346, 4.826, 5.101], [3.657, 1.795, 17.945], [3.458, 5.722, 21.873], [10.456, 0.471, 21.87], [0.815, 10.215, 15.943], [6.956, 8.249, 21.683], [5.241, 4.194, 18.882], [6.457, 1.718, 12.103], [5.291, 0.55, 18.025], [8.446, 4.364, 19.198], [1.672, 1.91, 19.986], [5.186, 7.276, 20.092], [10.457, 4.248, 23.259], [4.147, 9.724, 18.92], [8.705, 2.954, 23.63], [8.72, 7.312, 20.077], [1.707, 1.585, 22.152], [10.319, 1.875, 17.863], [5.206, 8.207, 23.638], [3.458, 4.247, 23.255], [8.48, 0.479, 16.27], [5.208, 1.584, 22.153], [1.728, 9.368, 20.012], [1.642, 6.776, 19.992], [6.122, 0.708, 14.24], [3.455, 2.996, 21.669], [10.545, 3.147, 19.401], [5.263, 1.79, 20.065], [1.711, 5.394, 23.689], [3.457, 0.469, 21.867], [8.707, 6.84, 22.17], [1.706, 2.954, 23.623], [7.792, 2.495, 13.722], [8.745, 5.532, 17.574], [8.707, 10.651, 23.686], [10.458, 5.724, 21.877], [6.94, 8.042, 19.541], [10.456, 9.504, 23.265], [0.609, 8.178, 16.056], [9.117, 7.724, 15.684], [5.207, 2.953, 23.625], [10.449, 3.0, 21.672], [5.393, 5.625, 17.084], [5.207, 5.393, 23.688], [0.102, 8.208, 19.577], [10.448, 8.251, 21.684], [8.704, 8.208, 23.645], [8.728, 1.875, 19.994], [6.956, 2.997, 21.67], [3.67, 6.472, 18.011], [8.706, 1.587, 22.155], [6.874, 3.159, 19.549], [5.209, 6.836, 22.166], [6.958, 4.246, 23.258], [6.955, 6.736, 18.046], [0.067, 4.541, 17.95], [2.098, 4.272, 19.186], [8.616, 0.709, 18.236], [3.457, 9.502, 23.262], [6.959, 5.722, 21.875], [1.708, 10.65, 23.684], [1.658, 5.912, 18.074], [5.206, 10.649, 23.684], [1.704, 8.208, 23.637], [8.709, 5.395, 23.69], [3.336, 8.072, 19.502], [3.59, 3.025, 19.509], [6.957, 9.502, 23.264], [7.014, 9.835, 18.657], [1.707, 6.837, 22.167], [6.958, 0.469, 21.87], [3.455, 8.247, 21.681], [7.16, 4.785, 16.489], [1.754, 10.769, 18.191], [4.32, 8.797, 12.969], [6.895, 1.92, 17.998], [8.944, 10.397, 13.58], [6.758, 1.542, 13.478], [5.669, 6.82, 15.504], [3.807, 4.453, 15.861], [2.201, 8.234, 14.829], [9.88, 9.751, 18.628], [3.534, 10.243, 14.588], [5.09, 10.097, 16.337], [10.095, 1.428, 15.055], [1.256, 6.005, 15.953], [1.783, 8.216, 17.776], [7.779, 5.987, 14.32], [9.605, 4.935, 15.617], [10.238, 6.974, 17.934], [7.263, 9.31, 15.247], [3.695, 6.553, 14.035], [0.459, 4.903, 15.679]]}, "run_times": ["melt and quench of 2 cells with the learned potential PET-MAD, 64 runs (164 atoms): 2,073 to 5,187 s each on 4 vCPUs (AMD EPYC, Intel Xeon).", "r²SCAN relaxation, 127 runs (164 atoms): 141 to 1,256 s each on 16 vCPUs (AMD EPYC, Intel Xeon).", "HSE06 single point, 4 runs (164 atoms): 614 to 1,033 s each on 16 vCPUs (Intel Xeon)."]}